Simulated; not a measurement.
{"material": "amorphous SiO₂/largely crystalline HfO₂ with an oxide layer of 75% Cs and 25% Ga", "family": "dipole layers between amorphous silica and largely crystalline hafnia", "design": {"dopant": "Ga", "codopant": "Cs", "share": 75}, "added_cations_1e14_per_cm2": {"Cs": 5.44, "Ga": 1.81}, "method": "Learned potentials made this structure. NEP89 quenched the two films, and PET-MAD relaxed them, and then, with every mass set to 25 u, melted the middle of the stack at 5000 K, held it at 3200 K for 4.5 ps, cooled it to 1400 K in 9 ps and then to 100 K, and relaxed it. r²SCAN at 500 eV (PAW, Γ point, dipole correction) then relaxed it for up to 12 steps, towards 0.12 eV/Å. Atoms tagged 0 stayed where the potentials put them, and those tagged 2 moved as one body. The undoped stacks' and crystalline oxides' values were calculated beforehand in the DFT code, with the same PAW files. A threshold shift is the vacuum step of a blank, which is the same stack with a layer of HfO₂, less this stack's.", "check_against_measurements": "This method missed its check: for six elements, differences between mean shifts were 0.32 V off, where 0.25 was allowed and predicting no change gives 0.44. That supports a large change's direction, and not its size. The other quantities are unchecked. No measured shift was compared for Cs. No measured shift was compared for Ga.", "limits": "There is no silicon channel, gate metal or fixed charge, and the layer was put at the interface by hand. The potentials have no explicit long-range electrostatics. PET-MAD's energies favour large dipoles more than r²SCAN's do, so it probably exaggerates differences between layers. The slab's free faces can set its gap. The melt's height is fixed by an assumed volume for each oxide, which the added thickness mostly repeats.", "note": "This is one small glass. Its step scatters from glass to glass by 0.6 to 1.2 V, depending on the layer, so only the mean of many is a prediction. A state's shares are as the DFT code divides it among the atoms, and another division would give other shares.", "zero_of_the_shifts": "The blank only adds HfO₂ to HfO₂, which should shift nothing, yet its vacuum step lies 0.26 ± 0.05 V from that of the stack with no layer, for an unknown cause. So the zero of these shifts is unsure by about that much, and those from the blank were mostly more negative than the measured ones.", "threshold_shift_of_all_cells_V": {"mean": -1.679, "standard_error": 0.126, "cells": 123, "mean_from_the_stack_with_no_layer": -1.419}, "r2SCAN": {"vacuum_step_hafnia_less_silica_eV": -1.911, "slab_gap_eV": 2.017, "highest_filled_state_shares": {"O": 0.94, "Si": 0.04, "Hf": 0.0, "Cs": 0.02, "Ga": 0.0}, "lowest_empty_state_shares": {"O": 0.41, "Si": 0.0, "Hf": 0.57, "Cs": 0.01, "Ga": 0.0}, "threshold_shift_V": 1.027, "largest_force_left_eV_per_angstrom": 0.472, "dopants": {"Cs": {"effective_coordination_number": 4.43, "oxygen_bond_angstrom": 2.968, "share_of_its_oxygens_on_Si": 0.48, "share_of_its_oxygens_on_Hf": 0.52}, "Ga": {"effective_coordination_number": 3.92, "oxygen_bond_angstrom": 1.843, "share_of_its_oxygens_on_Si": 0.5, "share_of_its_oxygens_on_Hf": 0.5}}, "Si_O_Si_bridges": 44, "oxygens_on_one_Si": 8, "O_O_bonds": 0}, "structure_from_the_learned_potentials": {"cell_angstrom": [10.5, 10.5, 30.0], "elements": "O Si O O O O Si O O O Si O O Si O O Si Si Si O O Si O O O Si Si O Si O O O Si O O Si Si O O Si O Si O Si O O O O Si Si O O Si O O Si O O Si O O O O O O O Si O O O Si O O O Hf O O O O O Hf O O Hf O O Hf O O O Hf O O O Hf O O O Hf O Hf O O O O O O O O O O O Hf O O Hf Hf Hf O O Hf O O Hf Hf Hf Hf Hf Hf Hf O O O Hf Hf Hf O O O O O O Hf O O O Cs Cs Ga O O Cs Cs O Cs Ga Cs O", "tags": "01001000101100110111010010110011010010011000100000010010000101110110111111221222111211221221211221211122211212222211212222212122211111112111121211111111111111", "positions_angstrom": [[7.891, 5.193, 6.354], [9.208, 2.238, 10.537], [6.822, 0.282, 8.084], [1.609, 0.13, 8.035], [2.021, 1.616, 10.324], [0.536, 1.276, 5.913], [8.693, 3.921, 7.019], [8.406, 7.182, 8.056], [4.824, 9.428, 12.666], [0.491, 7.145, 7.948], [8.688, 4.988, 9.99], [7.817, 1.844, 9.868], [2.058, 3.404, 5.405], [9.74, 7.282, 8.994], [9.914, 6.037, 10.019], [6.846, 8.518, 9.938], [4.563, 2.6, 8.293], [5.73, 8.285, 13.394], [4.416, 3.447, 13.612], [6.767, 6.017, 15.137], [5.439, 8.671, 7.788], [9.847, 8.295, 11.597], [3.94, 5.146, 5.266], [1.858, 6.798, 5.675], [6.014, 7.264, 12.138], [4.308, 0.776, 5.964], [5.165, 6.019, 14.833], [0.692, 7.745, 12.182], [6.03, 9.64, 8.938], [7.02, 7.79, 5.882], [6.91, 0.282, 11.9], [4.133, 1.103, 11.862], [7.302, 1.797, 8.35], [9.843, 8.584, 9.954], [4.41, 7.724, 5.52], [0.564, 7.515, 6.352], [8.391, 0.368, 12.605], [9.622, 7.086, 5.724], [4.414, 2.258, 5.216], [3.334, 2.257, 11.071], [5.795, 2.646, 13.329], [1.221, 1.483, 8.837], [6.127, 2.892, 8.391], [3.434, 6.524, 6.002], [4.731, 5.048, 13.594], [3.928, 3.719, 7.338], [5.436, 10.142, 5.607], [4.317, 1.161, 7.556], [8.194, 6.815, 6.475], [3.628, 3.622, 5.75], [8.135, 2.38, 7.066], [4.696, 7.524, 14.389], [0.884, 2.815, 6.334], [3.536, 6.479, 7.612], [10.226, 1.672, 9.418], [1.424, 10.497, 6.413], [8.848, 4.271, 8.579], [2.868, 0.084, 5.676], [5.616, 8.594, 6.171], [9.169, 3.811, 11.001], [0.703, 9.109, 6.094], [8.512, 7.371, 11.818], [3.243, 3.288, 12.365], [5.068, 10.305, 10.037], [10.112, 3.799, 6.245], [4.093, 2.905, 9.821], [7.134, 7.278, 10.97], [1.507, 2.741, 7.85], [6.933, 8.875, 14.256], [9.39, 9.64, 12.4], [5.327, 0.055, 11.624], [7.287, 5.768, 10.288], [4.398, 8.634, 19.471], [7.91, 0.738, 19.071], [9.996, 0.585, 23.255], [8.248, 9.968, 22.968], [0.882, 0.775, 18.885], [6.496, 9.646, 24.78], [8.247, 7.245, 22.776], [8.244, 1.995, 22.769], [7.84, 4.815, 16.313], [3.049, 3.196, 20.706], [6.318, 4.063, 17.395], [4.745, 8.499, 24.357], [9.828, 6.011, 20.99], [6.431, 1.131, 15.977], [1.245, 8.501, 24.361], [1.245, 4.722, 22.971], [3.313, 3.622, 17.992], [4.745, 9.969, 22.965], [8.245, 3.246, 24.355], [6.194, 3.181, 20.542], [8.246, 4.72, 22.968], [8.057, 6.161, 18.925], [6.016, 9.892, 19.249], [2.997, 1.954, 24.724], [3.0, 7.205, 24.733], [6.555, 9.187, 17.475], [6.496, 5.834, 23.259], [2.915, 0.7, 21.141], [1.306, 1.883, 20.554], [1.341, 6.003, 18.744], [4.743, 4.721, 22.969], [6.492, 7.206, 24.728], [6.495, 1.954, 24.722], [3.15, 6.109, 21.11], [4.323, 5.655, 16.139], [4.742, 7.246, 22.773], [6.623, 8.465, 20.623], [4.743, 1.995, 22.768], [9.992, 1.952, 24.727], [1.245, 9.97, 22.968], [2.995, 0.585, 23.253], [1.242, 7.248, 22.778], [4.816, 0.925, 18.974], [8.007, 2.007, 20.647], [8.247, 8.498, 24.359], [2.76, 4.811, 19.505], [2.994, 9.647, 24.781], [1.242, 1.997, 22.771], [4.744, 3.246, 24.354], [9.997, 9.645, 24.784], [9.993, 7.203, 24.737], [8.299, 7.34, 20.616], [9.995, 5.836, 23.262], [10.053, 5.124, 19.104], [1.244, 3.248, 24.357], [6.497, 0.583, 23.253], [2.994, 5.836, 23.261], [7.44, 9.977, 15.916], [6.597, 5.95, 21.114], [6.396, 0.707, 21.141], [8.515, 3.634, 19.562], [6.638, 4.732, 19.397], [4.887, 7.138, 20.643], [4.585, 1.885, 20.65], [6.495, 4.394, 24.782], [0.822, 3.624, 19.624], [9.318, 1.55, 11.971], [9.901, 1.127, 21.045], [4.798, 5.656, 19.204], [9.995, 4.393, 24.784], [9.623, 10.36, 18.653], [2.993, 4.394, 24.784], [8.2, 3.461, 15.024], [9.634, 4.977, 17.08], [2.981, 6.277, 10.179], [10.496, 5.201, 13.36], [4.478, 3.904, 16.7], [9.388, 8.702, 19.646], [3.878, 3.059, 15.103], [3.144, 8.13, 17.0], [1.835, 10.092, 13.294], [8.222, 0.76, 14.144], [1.016, 2.597, 16.496], [7.008, 2.152, 14.602], [1.627, 8.547, 20.399], [9.288, 10.103, 16.736]]}, "structure_after_r2SCAN": {"cell_angstrom": [10.5, 10.5, 30.0], "elements": "O Si O O O O Si O O O Si O O Si O O Si Si Si O O Si O O O Si Si O Si O O O Si O O Si Si O O Si O Si O Si O O O O Si Si O O Si O O Si O O Si O O O O O O O Si O O O Si O O O Hf O O O O O Hf O O Hf O O Hf O O O Hf O O O Hf O O O Hf O Hf O O O O O O O O O O O Hf O O Hf Hf Hf O O Hf O O Hf Hf Hf Hf Hf Hf Hf O O O Hf Hf Hf O O O O O O Hf O O O Cs Cs Ga O O Cs Cs O Cs Ga Cs O", "tags": "01001000101100110111010010110011010010011000100000010010000101110110111111221222111211221221211221211122211212222211212222212122211111112111121211111111111111", "positions_angstrom": [[7.891, 5.193, 6.354], [9.189, 2.223, 10.573], [6.822, 0.282, 8.084], [1.609, 0.13, 8.035], [2.009, 1.473, 10.271], [0.536, 1.276, 5.913], [8.693, 3.921, 7.019], [8.406, 7.182, 8.056], [4.701, 9.294, 12.43], [0.491, 7.145, 7.948], [8.674, 4.978, 9.988], [7.816, 1.832, 9.864], [2.058, 3.404, 5.405], [9.74, 7.282, 8.994], [9.886, 6.04, 10.03], [6.754, 8.509, 9.991], [4.563, 2.6, 8.293], [5.342, 8.041, 13.234], [3.773, 3.395, 13.63], [5.701, 5.913, 15.429], [5.439, 8.671, 7.788], [9.643, 8.317, 11.684], [3.94, 5.146, 5.266], [1.858, 6.798, 5.675], [5.779, 7.027, 12.032], [4.308, 0.776, 5.964], [4.198, 6.024, 14.81], [0.453, 7.78, 12.36], [6.03, 9.64, 8.938], [7.02, 7.79, 5.882], [6.752, 0.36, 11.905], [4.05, 1.071, 11.845], [7.302, 1.797, 8.35], [9.757, 8.555, 10.02], [4.41, 7.724, 5.52], [0.564, 7.515, 6.352], [8.197, 0.449, 12.683], [9.622, 7.086, 5.724], [4.414, 2.258, 5.216], [3.242, 2.184, 11.019], [5.191, 2.662, 13.542], [1.221, 1.483, 8.837], [6.127, 2.892, 8.391], [3.434, 6.524, 6.002], [3.995, 5.008, 13.566], [3.928, 3.719, 7.338], [5.436, 10.142, 5.607], [4.317, 1.161, 7.556], [8.194, 6.815, 6.475], [3.628, 3.622, 5.75], [8.135, 2.38, 7.066], [4.062, 7.498, 14.106], [0.884, 2.815, 6.334], [3.536, 6.479, 7.612], [10.235, 1.71, 9.452], [1.424, 10.497, 6.413], [8.848, 4.271, 8.579], [2.868, 0.084, 5.676], [5.616, 8.594, 6.171], [9.145, 3.807, 11.01], [0.703, 9.109, 6.094], [8.324, 7.35, 11.856], [2.833, 3.169, 12.247], [5.023, 10.359, 9.952], [10.112, 3.799, 6.245], [4.05, 2.868, 9.815], [6.99, 7.197, 10.953], [1.507, 2.741, 7.85], [6.478, 8.476, 14.278], [9.117, 9.646, 12.482], [5.224, 0.028, 11.547], [7.25, 5.727, 10.238], [2.743, 8.047, 19.5], [6.231, 0.192, 19.159], [8.274, 0.019, 23.353], [6.527, 9.402, 23.066], [-0.658, 0.242, 19.051], [4.775, 9.08, 24.878], [6.525, 6.679, 22.874], [6.522, 1.429, 22.867], [6.474, 4.598, 16.686], [1.472, 2.577, 20.471], [4.705, 3.841, 17.476], [3.024, 7.933, 24.455], [8.109, 5.464, 21.175], [5.411, 0.437, 15.606], [-0.477, 7.935, 24.459], [-0.477, 4.156, 23.069], [1.574, 3.716, 17.602], [3.023, 9.403, 23.064], [6.523, 2.68, 24.453], [4.48, 2.583, 20.561], [6.524, 4.154, 23.067], [6.409, 5.607, 19.003], [4.372, 9.291, 19.287], [1.275, 1.388, 24.822], [1.278, 6.639, 24.831], [4.955, 8.621, 17.505], [4.774, 5.268, 23.358], [1.223, 0.157, 21.262], [-0.328, 1.381, 20.642], [-0.296, 5.608, 19.059], [3.022, 4.155, 23.067], [4.77, 6.64, 24.826], [4.773, 1.388, 24.82], [1.49, 5.505, 21.201], [3.062, 5.76, 15.924], [3.02, 6.68, 22.871], [4.936, 7.901, 20.699], [3.022, 1.429, 22.867], [8.27, 1.386, 24.826], [-0.477, 9.404, 23.066], [1.273, 0.019, 23.352], [-0.48, 6.682, 22.876], [3.142, 0.298, 19.025], [6.283, 1.464, 20.729], [6.525, 7.932, 24.457], [1.144, 4.325, 19.462], [1.272, 9.081, 24.879], [-0.48, 1.431, 22.869], [3.022, 2.68, 24.452], [8.275, 9.079, 24.882], [8.271, 6.637, 24.835], [6.596, 6.776, 20.742], [8.273, 5.27, 23.36], [8.481, 4.63, 19.319], [-0.478, 2.682, 24.455], [4.776, 0.017, 23.351], [1.272, 5.27, 23.359], [6.191, 9.281, 16.128], [4.897, 5.387, 21.212], [4.707, 0.112, 21.228], [6.845, 3.098, 19.679], [4.969, 4.181, 19.492], [3.19, 6.576, 20.735], [2.922, 1.231, 20.722], [4.773, 3.828, 24.88], [-0.792, 3.102, 19.671], [9.224, 1.551, 12.024], [8.197, 0.566, 21.057], [3.146, 5.136, 19.294], [8.273, 3.827, 24.883], [8.037, 9.872, 19.012], [1.272, 3.828, 24.882], [6.984, 3.077, 15.694], [8.293, 4.76, 17.345], [2.934, 6.177, 10.073], [10.42, 5.228, 13.454], [3.002, 3.991, 16.574], [7.731, 8.163, 19.887], [2.927, 3.037, 14.976], [1.377, 7.831, 17.041], [1.832, 10.087, 13.351], [7.866, 0.892, 14.176], [-0.808, 2.067, 16.489], [6.261, 1.751, 14.693], [0.016, 8.008, 20.541], [7.894, 9.541, 17.078]]}, "run_times": ["melt and quench of 2 cells with the learned potential PET-MAD, 64 runs (158 atoms): 3,193 to 6,081 s each on 4 vCPUs (AMD EPYC).", "r²SCAN relaxation, 125 runs (158 atoms): 126 to 1,366 s each on 16 vCPUs (AMD EPYC, Intel Xeon).", "HSE06 single point, 4 runs (158 atoms): 643 to 978 s each on 16 vCPUs (AMD EPYC, Intel Xeon)."]}